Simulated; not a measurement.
{"formula": "Y4N2S3", "space_group": "C2/c", "property": "effective masses", "method": {"name": "r²SCAN without spin–orbit coupling or phonons, as the bare bands' conductivity masses, averaged over each edge's carriers at 300 K", "program": "The DFT code and BoltzTraP2 26.3.1", "known_error": "In our tests against HSE06 with spin–orbit coupling, r²SCAN's mean masses were 8% off for the electrons of 12 semiconductors and 13% off for the holes of nine, which were mostly too light."}, "notes": ["A carrier's mass is the harmonic mean over directions.", "The distance to the next band is the least at one k-point, among the states within 0.1 eV of the edge.", "Coordinates of k are in the reciprocal axes of the conventional cell.", "The remaining notes are on the crystal's structure and ground state.", "The gap in r²SCAN is typically 20 to 30% too narrow, by our tests."], "values": {"electron_mass_mₑ": 1.5, "electron_masses_by_direction_mₑ": {"at 7° from the normal to the bc plane": 0.79, "along b": 1.6, "at 7° from c": 7.7}, "electron_density_of_states_mass_mₑ": 3.4, "effective_density_of_conduction_states_at_300_K_per_cm3": 1.6e+20, "conduction_bottom_at": "near k = (0, 0.72, 0)", "distance_to_the_next_conduction_band_eV": 0.25, "hole_mass_mₑ": 1.7, "hole_masses_by_direction_mₑ": {"at 17° from c": 0.95, "at 17° from the normal to the bc plane": 2.7, "along b": 3.4}, "hole_density_of_states_mass_mₑ": 2.9, "effective_density_of_valence_states_at_300_K_per_cm3": 1.2e+20, "valence_top_at": "near k = (0, 0.72, 0)", "distance_to_the_next_valence_band_eV": 0.14}, "structure": {"cell": {"a": 17.282, "b": 9.514, "c": 12.332, "beta": 134.98}, "sites": [["Y", "8f", 0.0916, 0.2045, 0.6828], ["Y", "8f", 0.1186, 0.192, 0.2451], ["Y", "8f", 0.1359, 0.4449, 0.0296], ["Y", "8f", 0.1759, 0.0424, 0.0644], ["N", "8f", 0.0836, 0.2297, 0.0377], ["N", "8f", 0.1907, 0.0093, 0.7535], ["S", "4c", 0.25, 0.25, 0], ["S", "4e", 0, 0.9755, 0.25], ["S", "8f", 0.0983, 0.4968, 0.7228], ["S", "8f", 0.141, 0.2496, 0.5065]], "relaxed_in": "r²SCAN", "starting_structure": "a guess, made by putting other elements into another crystal's structure, and relaxing or resizing it with learned potentials"}, "ground_state": {"method": "r²SCAN", "program": "dft", "energy_above_hull_meV_per_atom": 44, "magnetic_order": "none"}, "notes_on_the_results": {"notes": ["The remaining notes are on the crystal's structure and ground state.", "The crystal lies 44 meV per atom above another structure of this formula, one from the Materials Project in space group C2/m."]}, "run_times": {"this_property": ["r²SCAN single point with band energies, 6 runs (36 atoms, 16 k-points): from 18 s (bands at 15 k-points) to 96 s (bands at 264 k-points) on 16 vCPUs, summing to 5.6 min.", "BoltzTraP2, band interpolation and Boltzmann transport (36 atoms, 8 bands, 495 irreducible k-points): 15 s on 4 vCPUs (AMD EPYC).", "Together these used 90 vCPU-minutes."]}}